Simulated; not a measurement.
{"formula": "Na2Te", "space_group": "Fm-3m", "property": "relaxed structure and ground state", "method": {"name": "PBEsol", "program": "dft", "in_general": "The crystal is relaxed with density functional theory in a plane-wave PAW code, using PBEsol, a GGA functional, with spin. DFT starts from a learned potential's guess (PET-MAD or PET-OMat) where that lies near the starting structure, and from the starting structure too where the guess goes far. A few collinear magnetic orders are tried wherever a moment survives, and the relaxation keeps the starting symmetry unless such an order lowers it. All this is at 0 K, for perfectly ordered crystals, without zero-point energy, spin–orbit coupling, a Hubbard U or long-range dispersion forces.", "caveats": ["Spin–orbit coupling, which is left out, may narrow this gap. In our tests on 257 tellurides, pooled over methods from PBE and r²SCAN to hybrids and G₀W₀, it took 0.2 eV off the gap in the median, and up to 0.6."]}, "structure": {"cell": {"a": 7.247}, "sites": [["Na", "8c", 0.25, 0.25, 0.25], ["Te", "4a", 0, 0, 0]], "relaxed_in": "PBEsol", "starting_structure": "a measured one from the Crystallography Open Database", "before_relaxation": {"space_group": "Fm-3m", "cell": {"a": 7.331}, "sites": [["Na", "8c", 0.25, 0.25, 0.25], ["Te", "4a", 0, 0, 0]]}}, "values": {"volume_Å3_per_atom": 31.72, "density_g_per_cm3": 3.03, "formation_energy_eV_per_atom": -0.903, "band_gap_eV": 2.02, "least_direct_gap_eV": 2.02, "magnetic_order": "none"}, "measured": ["Measured at an unlisted temperature: a = 7.331 Å (Klemm et al., Zeitschrift für anorganische und allgemeine Chemie 241, 281, 1939; COD 1538741). Cells that old were often given in kX units, and so may be 0.2% too short. The relaxed volume is 3.4% smaller."], "notes_on_the_results": {"notes": ["Relaxed Na₂Te: space group Fm-3m, 3 atoms in the primitive cell, 31.72 Å³ per atom, 3.03 g/cm³", "Neighbours: Na has 4 Te at 3.14 Å [NaTe₄ tetrahedron]. Te has 8 Na at 3.14 Å [TeNa₈ cube]. The shortest Na–Na distance is 3.62 Å.", "Formation energy: −0.903 eV per atom, from bcc Na (space group Im-3m) and trigonal Te (space group P3_121).", "Magnetism: no moments survive from a start with parallel spins.", "Band gap (PBEsol): 2.02 eV, direct, at Γ. Spin–orbit coupling, which is left out, may narrow this gap. In our tests on 257 tellurides, pooled over methods from PBE and r²SCAN to hybrids and G₀W₀, it took 0.2 eV off the gap in the median, and up to 0.6."]}, "run_times": {"this_calculation": ["The learned potential PET-MAD, first guess at the structure, which DFT may not use (3 atoms): 10 s on 4 vCPUs (AMD EPYC).", "PBEsol single point, 2 runs (3 atoms): 2 s (432 k-points) and 3 s (5×5×5 k-mesh, spin-polarised) on 4 vCPUs (AMD EPYC).", "PBEsol relaxation (3 atoms, 5×5×5 k-mesh, 4 steps): 3 s on 4 vCPUs (AMD EPYC).", "PBEsol single point with band energies, 2 runs (3 atoms, 5×5×5 k-mesh): 2 s (bands at 29 k-points) and 2 s (bands at 2 k-points) on 4 vCPUs (AMD EPYC).", "Together these used 88 vCPU-seconds."]}}